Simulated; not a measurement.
{"formula": "CsNaCdSe2", "space_group": "I-4m2", "property": "relaxed structure and formation energy", "method": {"name": "r²SCAN+rVV10", "program": "dft"}, "notes": ["A learned potential took the relaxation's first steps, and DFT finished it. No distortion of lower symmetry was looked for, except any that an order of spins or orbitals brings, so the crystal may be unstable against one.", "The hull is built from a list of measured and predicted phases of these elements, in the same method. Most of those were relaxed by a learned potential and then loosely by DFT, which in a few left the potential's cell as it was.", "The formation energy is relative to bcc Cs, bcc Na, hcp Cd and trigonal Se.", "Our list of phases has no other structure of this formula, so none was compared.", "The gap in r²SCAN+rVV10 is typically 20 to 30% too narrow, by our tests."], "values": {"formation_energy_eV_per_atom": -1.16, "energy_above_hull_meV_per_atom": 0, "cohesive_energy_eV_per_atom": 2.89, "band_gap_eV": 1.81, "gap_is_direct": true, "least_direct_gap_eV": 1.81, "density_g_per_cm3": 4.72, "volume_Å3_per_atom": 30.01, "magnetic_order": "none", "dimensions_of_bonding": 3, "is_polar": false, "nearest_neighbours_Å": {"Cd–Se": 2.75, "Na–Se": 2.75, "Cs–Se": 3.83}, "neighbours": {"Cs": "8 Se at 3.83 Å [CsSe₈ cube]", "Na": "4 Se at 2.75 Å and 4 Cd at 3.20 Å [NaSe₄ tetrahedron]", "Cd": "4 Se at 2.75 Å and 4 Na at 3.20 Å [CdSe₄ tetrahedron]", "Se": "2 Na at 2.75 Å, 2 Cd at 2.75 Å and 4 Cs at 3.83 Å"}, "lowest_mixture_of_other_formulas": [{"formula": "Cs2Cd3Se4", "space_group": "Ibam", "share_of_atoms": 0.45, "formation_energy_eV_per_atom": -1.053, "structure_is_by_analogy": true}, {"formula": "Na2Se", "space_group": "Fm-3m", "share_of_atoms": 0.3, "formation_energy_eV_per_atom": -1.253, "structure_is_from": "the Materials Project"}, {"formula": "Cs2CdSe2", "space_group": "Ibam", "share_of_atoms": 0.25, "formation_energy_eV_per_atom": -1.226, "structure_is_from": "OQMD"}], "energy_above_that_mixture_meV_per_atom": -4}, "structure": {"cell": {"a": 4.53, "c": 14.629}, "sites": [["Cs", "2a", 0, 0, 0], ["Na", "2c", 0, 0.5, 0.25], ["Cd", "2d", 0, 0.5, 0.75], ["Se", "4e", 0, 0, 0.3568]], "relaxed_in": "r²SCAN+rVV10", "before_relaxation": {"source": "a calculated one from the Alexandria database", "space_group": "I-4m2", "cell": {"a": 4.62, "c": 14.991}, "sites": [["Cs", "2a", 0, 0, 0], ["Na", "2c", 0, 0.5, 0.25], ["Cd", "2d", 0, 0.5, 0.75], ["Se", "4e", 0, 0, 0.3552]]}}, "notes_on_the_results": {"notes": ["Through its 4 Se, Na shares edges with 4 Cd, and corners with 4 Na (Na–Se–Na 111°). Through its 4 Se, Cd shares edges with 4 Na, and corners with 4 Cd (Cd–Se–Cd 111°). That count leaves out Cs.", "The relaxed crystal is itself among the listed phases, one from Alexandria.", "No moments survive from a start with parallel spins.", "The band gap is direct, at Γ."], "on_the_method": {"known_error": "On compounds with a large volume per atom in our tests, it missed measured formation enthalpies by 0.06 eV per atom and volumes by 1.7% on average. Its competing phases and elements may have used any of our builds. Put on one zero, their energies agreed within 0.13 meV per atom in nine of ten, but about one magnetic run in fifty ended in another state."}}, "run_times": {"relaxation_and_ground_state": ["The learned potential PET-MAD, first guess at the structure, which DFT may not use (5 atoms): 9 s on 4 vCPUs (AMD EPYC).", "r²SCAN+rVV10 single point, 2 runs (5 atoms): 10 s (75 k-points, spin-polarised) and 13 s (243 k-points) on 4 vCPUs (Intel Xeon).", "r²SCAN+rVV10 relaxation (5 atoms, 75 k-points, 5 steps): 12 s on 4 vCPUs (Intel Xeon).", "r²SCAN+rVV10 single point with band energies, 2 runs (5 atoms, 75 k-points): 7 s (bands at 3 k-points) and 10 s (bands at 54 k-points) on 4 vCPUs (Intel Xeon).", "Together these used 4.1 vCPU-minutes."]}}